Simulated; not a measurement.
{"formula": "Sr3SnAs4", "space_group": "Pnma", "property": "self-trapping of a carrier as a small polaron", "of": {"carrier": "hole"}, "method": {"name": "r²SCAN+rVV10 supercell at one k-point, searched from several distortions in PBEsol, with the carrier's self-interaction avoided by taking its energy from an orbital of the distorted, neutral cell and its forces from a run with a twentieth of it", "program": "VASP 6.6.1, with our DFT code for the permittivities", "known_error": "In 34 cases in oxides and halides, of which only three were free holes, it agreed with measurement on whether a carrier traps itself."}, "notes": ["Only a few of the crystal's bonds and sites were distorted, so a trap elsewhere isn't ruled out.", "The values leave out spin–orbit coupling."], "caution": "The crystal's structure or ground state is in some doubt; see the notes after the results.", "values": {"trapping_energy_eV": 0.0}, "structure": {"cell": {"a": 8.546, "b": 10.811, "c": 9.982}, "sites": [["Sr", "4c", 0.156, 0.25, 0.0903], ["Sr", "8d", 0.0514, 0.5536, 0.3102], ["Sn", "4c", 0.265, 0.25, 0.5425], ["As", "4c", 0.0205, 0.25, 0.3897], ["As", "4c", 0.1849, 0.25, 0.7879], ["As", "8d", 0.1304, 0.5327, 0.9603]], "relaxed_in": "r²SCAN+rVV10", "starting_structure": "a calculated one from the Alexandria database"}, "ground_state": {"method": "r²SCAN+rVV10", "program": "our DFT code", "energy_above_hull_meV_per_atom": 83, "magnetic_order": "none"}, "notes_on_the_results": {"notes": ["The supercell has 64 atoms, and its images lie 13.1 Å apart. In that cell, at one mean-value k-point, away from Γ, VASP relaxed five starting distortions with PBEsol, in which none bound the hole, and then the likeliest of them with r²SCAN+rVV10. In r²SCAN+rVV10, at that k-point, the undistorted cell's highest filled orbital is 81% on As, 10% on Sr and 9% on Sn, counting only what lies within spheres about the atoms.", "No self-trapped hole was found. From the likeliest starting structure it spread too far to count as localised in both functionals, even when the forces that it exerts on the atoms were artificially increased. So the trapping energy is given as 0. A large polaron, wider than the cell, isn't ruled out.", "A starting distortion around a single atom was calculated for As, and for no other element. A lower state may have been missed, since the starting structures covered not the site of Sn.", "The remaining notes are on the crystal's structure and ground state.", "At its size, the gap in r²SCAN+rVV10 is typically 20 to 40% too narrow, by our tests, and can be under half the real one."]}, "run_times": {"this_property": ["Our DFT code, r²SCAN single point, 2 runs (32 atoms): 9 s (54 k-points) and 12 s (3×3×3 k-mesh) on 16 vCPUs (AMD EPYC).", "Our DFT code, r²SCAN single point with band energies, 3 runs (32 atoms, 36 k-points): from 28 s (bands at 42 k-points) to 43 s (bands at 22 k-points) on 16 vCPUs (AMD EPYC), summing to 1.7 min.", "Our DFT code, r²SCAN DFPT Γ-point phonons, permittivity and Born charges with their ground state (32 atoms, 36 k-points, 288-point k-mesh for the density and further k-points of its own for the field's response): 19 min on 32 vCPUs (Intel Xeon).", "pydefect, finite-size charge corrections: 2 s on 4 vCPUs (Intel Xeon)."]}}